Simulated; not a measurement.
{"formula": "K9BiP4S16", "space_group": "P2_12_12", "property": "electric field gradients and quadrupole couplings", "method": {"name": "r²SCAN+rVV10", "program": "dft", "known_error": "In our tests on 74 crystals, 83 quadrupole couplings of various elements lay typically 10% from the measured ones, and within 25% four times in five, though small ones can be far off."}, "notes": ["The gradients are for atoms at rest. Vzz is the tensor's principal value of largest size. A coupling is the size of eQVzz/h, for the isotope's tabulated quadrupole moment Q (Stone, IAEA, INDC(NDS)-0833, 2021, and for Bi arXiv:2503.19488). A site's number counts its element's sites in the structure's order. The gradients are calculated with harder PAW data than usual, which can change the gradients at elements other than Bi by about a tenth.", "Spin–orbit coupling is left out, which can move the gradients at and beside Bi. In our tests it moved some heavy elements' by next to nothing, and Bi's in Bi₂Se₃ by over half.", "The remaining notes are on the crystal's structure and ground state.", "Without spin–orbit coupling, the gap in r²SCAN+rVV10 of a compound of Pb, Bi or Po can be far wider than the real one, as it is in PbTe and Bi₂Te₃.", "With spin–orbit coupling a gap in r²SCAN+rVV10 is usually too narrow, so it needn't be nearer the real one than the gap without."], "caution": "Some of these results are doubtful; see the notes after them.", "values": {"sites": {"K1": {"Vzz_1e21_V_per_m2": -1.28, "asymmetry": 0.72, "isotope": "39K", "quadrupole_coupling_size_MHz": 1.87, "highest_NQR_line_MHz": 1.01}, "K2": {"Vzz_1e21_V_per_m2": 1.01, "asymmetry": 0.85, "isotope": "39K", "quadrupole_coupling_size_MHz": 1.48, "highest_NQR_line_MHz": 0.823}, "K3": {"Vzz_1e21_V_per_m2": 1.01, "asymmetry": 0.64, "isotope": "39K", "quadrupole_coupling_size_MHz": 1.48, "highest_NQR_line_MHz": 0.788}, "K4": {"Vzz_1e21_V_per_m2": -1.13, "asymmetry": 0.53, "isotope": "39K", "quadrupole_coupling_size_MHz": 1.65, "highest_NQR_line_MHz": 0.862}, "K5": {"Vzz_1e21_V_per_m2": -1.1, "asymmetry": 1.0, "isotope": "39K", "quadrupole_coupling_size_MHz": 1.6, "highest_NQR_line_MHz": 0.921}, "Bi": {"Vzz_1e21_V_per_m2": 4.75, "asymmetry": 0.17, "Vzz_axis": "along b", "isotope": "209Bi", "quadrupole_coupling_size_MHz": 48.4, "highest_NQR_line_MHz": 8.05}, "P1": {"Vzz_1e21_V_per_m2": 1.88, "asymmetry": 0.54}, "P2": {"Vzz_1e21_V_per_m2": 2.13, "asymmetry": 0.32}, "S1": {"Vzz_1e21_V_per_m2": 16.4, "asymmetry": 0.58, "isotope": "33S", "quadrupole_coupling_size_MHz": 27.6, "highest_NQR_line_MHz": 14.5}, "S2": {"Vzz_1e21_V_per_m2": 15.6, "asymmetry": 0.66, "isotope": "33S", "quadrupole_coupling_size_MHz": 26.1, "highest_NQR_line_MHz": 14.0}, "S3": {"Vzz_1e21_V_per_m2": 18.4, "asymmetry": 0.06, "isotope": "33S", "quadrupole_coupling_size_MHz": 30.8, "highest_NQR_line_MHz": 15.4}, "S4": {"Vzz_1e21_V_per_m2": 18.5, "asymmetry": 0.03, "isotope": "33S", "quadrupole_coupling_size_MHz": 31.0, "highest_NQR_line_MHz": 15.5}, "S5": {"Vzz_1e21_V_per_m2": 18.3, "asymmetry": 0.17, "isotope": "33S", "quadrupole_coupling_size_MHz": 30.7, "highest_NQR_line_MHz": 15.4}, "S6": {"Vzz_1e21_V_per_m2": 16.1, "asymmetry": 0.71, "isotope": "33S", "quadrupole_coupling_size_MHz": 27.0, "highest_NQR_line_MHz": 14.6}, "S7": {"Vzz_1e21_V_per_m2": 19.1, "asymmetry": 0.01, "isotope": "33S", "quadrupole_coupling_size_MHz": 32.1, "highest_NQR_line_MHz": 16.0}, "S8": {"Vzz_1e21_V_per_m2": 18.6, "asymmetry": 0.2, "isotope": "33S", "quadrupole_coupling_size_MHz": 31.2, "highest_NQR_line_MHz": 15.7}}}, "structure": {"cell": {"a": 8.846, "b": 18.166, "c": 9.619}, "sites": [["K", "2a", 0, 0, 0.2318], ["K", "4c", 0.0047, 0.7492, 0.7516], ["K", "4c", 0.0292, 0.7737, 0.2384], ["K", "4c", 0.1265, 0.5889, 0.5177], ["K", "4c", 0.1421, 0.4238, 0.0051], ["Bi", "2a", 0, 0, 0.7242], ["P", "4c", 0.213, 0.8775, 0.5075], ["P", "4c", 0.2256, 0.1381, 0.9796], ["S", "4c", 0.0017, 0.1048, 0.9481], ["S", "4c", 0.0203, 0.1101, 0.5159], ["S", "4c", 0.1513, 0.607, 0.1876], ["S", "4c", 0.1913, 0.5871, 0.8481], ["S", "4c", 0.2013, 0.4172, 0.6727], ["S", "4c", 0.2067, 0.444, 0.3345], ["S", "4c", 0.2268, 0.2491, 1.0068], ["S", "4c", 0.2283, 0.2705, 0.4725]], "relaxed_in": "r²SCAN+rVV10", "starting_structure": "a measured one from the Crystallography Open Database"}, "ground_state": {"method": "r²SCAN+rVV10", "program": "dft", "energy_above_hull_meV_per_atom": 0, "magnetic_order": "none"}, "notes_on_the_results": {"notes": ["By Löwdin's projections, Bi's p orbital along the axis of Vzz holds 0.69 electrons, and the two across it 0.71 each on average. These counts move charge from anions to cations, so they compare only between sites with like neighbours, and to about 0.03 electron. In our tests an imbalance of under 0.2 electron followed the gradient poorly.", "Where the asymmetry is near 1, Vzz's sign and axis say little.", "The remaining notes are on the crystal's structure and ground state.", "The ground state's band edges weren't searched for again with spin–orbit coupling, so its gap with that may be too wide."]}, "run_times": {"this_property": ["r²SCAN+rVV10 single point with electric field gradients (60 atoms, 24 k-points, 800 eV cutoff): 3.7 min on 16 vCPUs (AMD EPYC).", "r²SCAN+rVV10 single point (60 atoms, 24 k-points): 1.9 min on 16 vCPUs (AMD EPYC).", "Together these used 90 vCPU-minutes."]}}